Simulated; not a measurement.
{"formula": "LiInTe2", "space_group": "I-42d", "property": "relaxed structure and ground state", "method": {"name": "PBEsol", "program": "VASP 6.6.1", "in_general": "The crystal is relaxed with density functional theory in VASP, a plane-wave PAW code, using PBEsol, a GGA functional, with spin. DFT starts from a learned potential's guess (PET-MAD or PET-OMat) where that lies near the starting structure, and from the starting structure too where the guess goes far. A few collinear magnetic orders are tried wherever a moment survives, and the relaxation keeps the starting symmetry unless such an order lowers it. All this is at 0 K, for perfectly ordered crystals, without zero-point energy, spin–orbit coupling, a Hubbard U or long-range dispersion forces. VASP gives the energies, forces and stresses, and our own optimiser moves the atoms and the cell, with the stress corrected for the finite cutoff.", "caveats": ["Spin–orbit coupling, which is left out, may narrow this gap. In our tests on 257 tellurides, pooled over methods from PBE and r²SCAN to hybrids and G₀W₀, it took 0.2 eV off the gap in the median, and up to 0.6."]}, "values": {"volume_Å3_per_atom": 32.8, "density_g_per_cm3": 4.77, "formation_energy_eV_per_atom": -0.575, "band_gap_eV": 1.44, "least_direct_gap_eV": 1.44, "magnetic_order": "none"}, "structure": {"cell": {"a": 6.456, "c": 12.591}, "sites": [["Li", "4a", 0, 0, 0], ["In", "4b", 0, 0, 0.5], ["Te", "8d", 0.2439, 0.25, 0.125]], "relaxed_in": "PBEsol", "starting_structure": "a calculated one from the Materials Project", "before_relaxation": {"space_group": "I-42d", "cell": {"a": 6.487, "c": 12.648}, "sites": [["Li", "4a", 0, 0, 0], ["In", "4b", 0, 0, 0.5], ["Te", "8d", 0.2435, 0.25, 0.125]]}}, "notes_on_the_results": {"notes": ["Relaxed LiInTe₂: space group I-42d, 8 atoms in the primitive cell, 32.80 Å³ per atom, 4.77 g/cm³", "Neighbours: Li has 4 Te at 2.75 Å [LiTe₄ tetrahedron]. In has 4 Te at 2.80 Å [InTe₄ tetrahedron]. Te has 2 Li at 2.75 Å and 2 In at 2.80 Å.", "Formation energy: −0.575 eV per atom, from bcc Li (space group Im-3m), tetragonal In (space group I4/mmm) and trigonal Te (space group P3_121).", "Magnetism: no moments survive from a start with parallel spins.", "Band gap (PBEsol): 1.44 eV, direct, at Γ. Spin–orbit coupling, which is left out, may narrow this gap. In our tests on 257 tellurides, pooled over methods from PBE and r²SCAN to hybrids and G₀W₀, it took 0.2 eV off the gap in the median, and up to 0.6."]}, "run_times": {"this_calculation": ["VASP, PBEsol single point, 2 runs (8 atoms): 32 s (75 k-points) and 35 s (16 k-points, spin-polarised, light settings) on 16 vCPUs (AMD EPYC).", "The learned potential PET-OMat, finite-difference Hessian to precondition DFT's relaxation (8 atoms): 16 s on 4 vCPUs (Intel Xeon).", "VASP, PBEsol relaxation (8 atoms, 16 k-points, 3 steps): 52 s on 16 vCPUs (AMD EPYC).", "VASP, PBEsol single point with band energies (8 atoms, 32 k-points, bands at 42 k-points): 70 s on 16 vCPUs (AMD EPYC).", "Together these used 51 vCPU-minutes."]}}